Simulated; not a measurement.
{"material": "amorphous Si₈₂Y₁₈ oxynitride with 15% N", "family": "silicate, aluminate and oxynitride glasses", "design": {"Al": 0, "Mg": 0, "Sr": 0, "La": 0, "Y": 18, "Sc": 0, "Ta": 0, "Ti": 0, "nitrogen": 15}, "nominal_atomic_percent": {"Si": 29.53, "Y": 6.48, "O": 54.39, "N": 9.6}, "method": "A learned potential (a NEP fitted to r²SCAN) cooled 16 melts of about 398 atoms from 4101 K at 7 K/ps in LAMMPS. Anions were kept from pairing in the melts, and any percentage of N in the name is of the anions. The densities and neighbours are the potential's, at 300 K, over the 16 that stayed amorphous. The mean coordination counts the anions around a cation, which lie within 2.1 Å of Si and 3 Å of Y, or 0.1 Å more for nitrogen. The neighbours are counted in the same way. The rest are means over small cells, which the potential quenched faster. r²SCAN in the DFT code relaxed the atoms without spin, in a cell whose volume the potential had set, and HSE06 was run on the result. A gap lies between a cell's highest filled and lowest empty levels at Γ, so tail and defect states count. The formation energy is from the elements' crystals and O₂ and N₂ molecules, with no correction. The quench is many orders of magnitude faster than any real melt's, and the glass has no hydrogen or pores, so a deposited film may be denser or lighter. This composition may crystallise, unmix or lose nitrogen when it is really melted.", "check_against_measurements": {"summary": "This method's density was compared with 56 measurements on bulk silicate, aluminate and oxynitride glasses, of which 23 were new after the potential's last refit. It was 4% low on average and 11% low at worst, in the only glass with Ta, and a change between two glasses was off by 3.7% (root mean square). Only one glass had Ti, and every one with nitrogen also had Mg, Sr, Sc, Y or La. The number density is the same quantity over the known mean mass, so it has the same errors. No deposited film was compared, and nor was any gap, formation energy or coordination number.", "properties": {"density": {"bar": "met", "least_change_taken_as_resolved": "8%"}, "number density": {"bar": "met", "least_change_taken_as_resolved": "8%"}}}, "density_g_per_cm3": {"mean": 2.907, "standard_error": 0.01}, "atoms_per_nm3": {"mean": 72.63, "standard_error": 0.253}, "mean_coordination": {"mean": 4.397, "standard_error": 0.009}, "formation_energy_ev_per_atom": {"mean": -2.732, "standard_error": 0.013}, "r2scan_gap_ev": {"mean": 3.961, "standard_error": 0.189}, "hse06_gap_ev": {"mean": 4.921, "standard_error": 0.198}, "each_glass_density_g_per_cm3": [2.824, 2.877, 2.926, 2.913, 2.952, 2.946, 2.908, 2.93, 2.89, 2.869, 2.844, 2.947, 2.892, 2.96, 2.924, 2.908], "neighbours": {"Si": {"O": {"number": 3.175, "distance_angstrom": 1.637}, "N": {"number": 0.83, "distance_angstrom": 1.721}}, "Y": {"O": {"number": 5.317, "distance_angstrom": 2.376}, "N": {"number": 0.864, "distance_angstrom": 2.455}}}, "small_cells": {"asked": 6, "relaxed": 6, "with_hse06": 6, "whose_relaxation_ended_early": 0, "with_crystalline_order": 0}, "run_times": ["a learned potential's quench at 7 K/ps in LAMMPS, 4 melts to a run, 4 runs (397 to 400 atoms): 3,456 to 3,578 s each on 4 vCPUs (AMD EPYC).", "a learned potential's quench of 6 small cells in LAMMPS (78 atoms): 257 s on 4 vCPUs (AMD EPYC).", "r²SCAN relaxation, 6 runs (78 to 83 atoms): 33 to 94 s each on 16 vCPUs (Intel Xeon).", "r²SCAN single point, 6 runs (78 to 83 atoms): 7 to 16 s each on 16 vCPUs (Intel Xeon).", "HSE06 single point, 6 runs (78 to 83 atoms): 22 to 38 s each on 16 vCPUs (Intel Xeon)."]}